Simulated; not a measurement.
{"formula": "ScZr2", "space_group": "P6/mmm", "property": "orbital make-up of the electronic states", "method": {"name": "r²SCAN, with Löwdin's projections of the states", "program": "our DFT code", "known_error": "In our tests on 61 crystals, our DFT code and VASP agreed within 0.05 eV on a centre and 1 point on a share nine times in ten, but another choice of orbitals often changes a share by 10 to 60% of itself, and typically moves a centre by 0.1 eV, or by 0.3 for an early metal's d and 0.7 for a metal's p."}, "notes": ["Our DFT code projects the states on free atoms' orbitals, made orthogonal by Löwdin's method, and our own script averages over energy, so counts and shares are approximate.", "A shell's centre is the mean energy of the middle 80% of its filled states, over all its element's atoms, and its marks are the means around their 10% and 90% points. Its count includes its share of the bonds, so a formally empty shell has one too.", "Energies are from the Fermi level, and states are counted down to −17 eV. A shell may have gaps between its marks, so its centre is a mean and needn't be a level. Weight in a distant band can pull a mark far out, and the centre too.", "Densities of states are of both spins, and are converged to about 5%, except beside narrow peaks and in dips. Those at the Fermi level are averaged over about 0.1 eV, so beside a steep edge they take in its tail.", "The rest of the states lies in shells that aren't named, such as most elements' outer s, or in no orbital, as between the atoms. Most metals' empty p shells aren't projected on, so their neighbours' counts and shares take in part of that weight.", "The d shell of Sc is wide enough to take in part of the neighbours' states, so its weight in the filled states and at the Fermi level can be too high."], "values": {"filled_shells": {"Sc 3d": {"electrons_per_atom": 1.7, "centre_eV": -0.99, "lower_mark_eV": -2.0, "upper_mark_eV": -0.2}, "Zr 4d": {"electrons_per_atom": 3.3, "centre_eV": -1.04, "lower_mark_eV": -2.3, "upper_mark_eV": -0.2}}, "states_at_the_fermi_level_per_eV_per_atom": 1.04, "mean_states_per_eV_per_atom_in_ranges_from_the_fermi_level": {"−1.5 to 0 eV": 1.45, "−0.3 to 0 eV": 1.47, "0 to 0.3 eV": 0.65, "0 to 1.5 eV": 0.89}, "shares_at_the_fermi_level_percent": {"Zr 4d": 72, "Sc 3d": 20, "the rest": 8}, "states_at_the_fermi_level_per_eV_per_atom_of_its_element": {"Sc 3d": 0.64, "Zr 4d": 1.11}}, "structure": {"cell": {"a": 5.013, "c": 3.174}, "sites": [["Sc", "1a", 0, 0, 0], ["Zr", "2d", "1/3", "2/3", 0.5]], "relaxed_in": "r²SCAN", "starting_structure": "a calculated one from the Alexandria database"}, "ground_state": {"method": "r²SCAN", "program": "our DFT code", "energy_above_hull_meV_per_atom": 11, "magnetic_order": "none"}, "notes_on_the_results": {"notes": ["Within 1.5 eV of the Fermi level the density of states, per eV and atom and averaged over about 0.1 eV, is highest (2.02) at −0.40 eV. It stays above half of that from −1.83 to +0.03 eV, which reaches beyond those 1.5 eV. Within 1.5 eV of the Fermi level it is lowest (0.43) at +0.30 eV."]}, "run_times": {"this_property": ["Our DFT code, r²SCAN single point with density of states (3 atoms, 704 k-points, 4,725-point k-mesh for the density of states): 17 s on 4 vCPUs (Intel Xeon)."]}}